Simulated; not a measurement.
{"formula": "SrAu2In2", "space_group": "Pnma", "property": "optical response and colour of a metal", "method": {"name": "r²SCAN", "program": "dft", "known_error": "In our tests on 21 metals, its reflectance near 633 nm missed the measured one by 4 percentage points in the median, but by 19 to 28 in copper, TiN and AuAl₂, and in an earlier test by 38 in VN."}, "notes": ["The spectrum is that of independent particles, without local fields or spin–orbit coupling. The free electrons' damping isn't calculated, but taken as 0.1 eV. The transitions between bands are smeared by 0.1 eV, and their lifetimes, which would smooth peaks and dips, are left out.", "A reflectance is a flat surface's at normal incidence, and the colour is that of its mirror reflection in daylight. They and ε are means over polarisations. The film is free-standing and has that mean ε, and the sunlight is AM1.5G. The sphere is far smaller than the wavelength, and a value for a range is a mean over photon energy. The dip is the lowest clear local minimum from 390 to 750 nm, and its place is only rough.", "r²SCAN puts the filled d bands of Au too high, so any transitions from them begin too low, in a true metal by some tenths of an eV.", "The lowest plasmon is taken as the first energy at which ε₁ rises through zero with an ε₂ under 2, or under 5 if that zero is sharp. The strongest peak of energy loss can lie far higher. Over 8 eV ε₁ often grazes zero, so the plasmon can be many eV wide, and another zero could have counted. Its energy hasn't been tested against measurement."], "caution": "The crystal's structure or ground state is in some doubt; see the notes after the results.", "values": {"unscreened_plasma_energy_of_free_electrons_eV": 3.87, "least_unscreened_plasma_energy_over_polarisations_eV": 3.38, "polarisation_of_plasmon_and_onset": "along b", "lowest_plasmon_eV": 11.05, "interband_onset_eV": null, "reflectance_percent": {"450 nm": 50, "550 nm": 65, "633 nm": 70, "650 nm": 70}, "permittivity_at_633_nm": {"ε1": -13, "ε2": 13}, "dip_in_reflectance": {"wavelength_nm": 410, "reflectance_percent": 45}, "interband_ε2": {"0.5 eV": 100, "0.75 eV": 58, "1 eV": 43, "1.25 eV": 32, "1.5 eV": 25, "2 eV": 12, "3 eV": 8.6, "5 eV": 4.5}, "plasmonic_quality_−ε1/ε2_at_633_nm": 0.96, "colour_CIELAB": {"L*": 84, "a*": 0, "b*": 14, "C*": 14}, "sunlight_absorbed_by_an_opaque_piece_percent": 32, "daylight_through_a_10_nm_film_percent": 36, "width_of_hyperbolic_range_eV": 0.0, "absorption_of_a_small_sphere_in_water_um2_per_um3": {"400 to 700 nm": 25, "700 to 1350 nm": 4.1}, "mean_interband_ε2_from_800_to_2500_nm": 47}, "structure": {"cell": {"a": 8.627, "b": 4.651, "c": 12.363}, "sites": [["Sr", "4c", 0.2123, 0.25, 0.1674], ["Au", "4c", 0.4063, 0.25, 0.4831], ["Au", "4c", 0.4858, 0.25, 0.8312], ["In", "4c", 0.0958, 0.25, 0.4477], ["In", "4c", 0.1496, 0.25, 0.86]], "relaxed_in": "r²SCAN", "starting_structure": "a measured one from the Crystallography Open Database"}, "ground_state": {"method": "r²SCAN", "program": "dft", "energy_above_hull_meV_per_atom": 0, "magnetic_order": "none"}, "notes_on_the_results": {"notes": ["The free electrons' plasma energy is 3.87 eV (3.5 along a, 4.6 along b and 3.4 along c). The plasmon is given for light polarised along b, where the crystal conducts best. With the transitions between bands, the lowest plasmon lies at 11.05 eV, where that polarisation's ε₁ rises through zero and ε₂, with the free electrons' part, is 0.98.", "For light polarised along b, the ε₂ of the transitions between bands is already over 1 at 0.3 eV, the lowest energy that is looked at, so no onset is given. A clear window, in which it stays under 1 just above the plasmon, is looked for only where the plasmon lies under 5 eV.", "At 633 nm, depending on the polarisation, it reflects 75% along a, 69% along b and 67% along c, a contrast of 8 points.", "The absorption of a small sphere of it in water has no strong, clear peak between 0.5 and 5 eV, but rises to 106 μm² per μm³ by 5 eV. The sphere's plasmon needs ε₁ near −3.5 and a small ε₂.", "The remaining notes are on the crystal's structure and ground state.", "Learned potentials relaxed some other structures of this formula and put them higher, and DFT didn't calculate them, so one may still be lower."]}, "run_times": {"this_property": ["r²SCAN single point with independent-particle optics (20 atoms, 120 k-points, 157 empty bands): 97 min on 16 vCPUs (AMD EPYC)."]}}